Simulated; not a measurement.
{"formula": "Sc3TeS", "space_group": "P2_1/m", "property": "Bader charges", "method": {"name": "r²SCAN, with Bader's analysis of the density", "program": "our DFT code", "known_error": "In our tests on over 100 crystals, our DFT code's and VASP's mean charges of an element differed by 0.01 e in the median, and by about 0.3 e at most, in perchlorates, where our DFT code's match a calculation with all the electrons."}, "notes": ["Sites are numbered by element in the order of the structure's list, and are given only where an element's atoms differ by 0.05 e or more.", "A Bader charge is not an oxidation state: in a salt it's usually smaller, and in an alloy it also counts how the atoms share the space.", "Our own script averages the atoms' charges, and gives any maximum of the density on a bond between two like atoms of a non-metal or metalloid to those atoms.", "Electrons between the atoms, as in an electride, count as an atom's unless the density has a maximum there.", "The values leave out spin–orbit coupling."], "structure": {"cell": {"a": 6.282, "b": 3.847, "c": 8.806, "beta": 94.4}, "sites": [["Sc", "2e", 0.0145, 0.25, 0.1626], ["Sc", "2e", 0.1998, 0.25, 0.5856], ["Sc", "2e", 0.5209, 0.25, 0.1567], ["Te", "2e", 0.7088, 0.25, 0.6597], ["S", "2e", 0.2373, 0.25, 0.9231]], "relaxed_in": "r²SCAN", "starting_structure": "a calculated one from the Alexandria database"}, "values": {"mean_charges_e": {"Sc": 1.14, "Te": -1.62, "S": -1.81}, "charges_of_unlike_sites_e": {"Sc1": 1.05, "Sc2": 1.14, "Sc3": 1.24}, "mean_basin_volumes_Å3": {"Sc": 14.6, "Te": 36.6, "S": 25.6}}, "ground_state": {"method": "r²SCAN", "program": "our DFT code", "energy_above_hull_meV_per_atom": 94, "magnetic_order": "none"}, "run_times": {"this_property": ["Our DFT code, r²SCAN single point with Bader charges (10 atoms, 440 k-points): 16 s on 16 vCPUs (AMD EPYC)."]}}